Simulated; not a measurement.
{"formula": "Se", "space_group": "C222_1", "property": "refractive index and optical absorption", "method": {"name": "r²SCAN+rVV10 by independent particles, moved to HSE06's gap, without excitons, local fields, phonons or spin–orbit coupling", "program": "dft", "known_error": "In our tests on 54 crystals with direct gaps over 1.2 eV, it missed the refractive index measured below the gap by 3% on average, while Abbe numbers were about a quarter too high, and absorption near the edge was often only half the measured."}, "notes": ["Local fields would lower the index and the absorption most for light polarised perpendicular to its chains.", "The onsets share the error of HSE06's gap. In our tests on 150 semiconductors to which it gave 1 to 4 eV, HSE06 missed the measured gap by 0.3 eV on average, and was up to about 1 eV too narrow in ionic ones.", "Coordinates of k are in the reciprocal axes of the conventional cell.", "The remaining notes are on the crystal's structure and ground state.", "The gap in r²SCAN+rVV10 is typically 20 to 30% too narrow, by our tests."], "caution": "Some of these results are doubtful; see the notes after them.", "values": {"refractive_index_at_long_wavelengths": 2.84, "electronic_permittivity": 8.08, "refractive_index_at_589_nm": 3.45, "refractive_index_at_589_nm_by_polarisation": {"along a": 3.55, "along b": 3.04, "along c": 3.73}, "birefringence_at_long_wavelengths": 0.381, "birefringence_at_589_nm": 0.697, "abbe_number": null, "onset_of_direct_absorption_at_1_per_μm_eV": 2.27, "onset_above_band_gap_eV": 0.18, "onset_of_direct_absorption_at_10_per_μm_eV": 2.34, "direct_absorption_at_589_nm_per_μm": 0, "efficiency_of_an_ideal_solar_cell_0.5_μm_thick_by_direct_absorption_percent": 15.5}, "measured": ["Measured on Se (α-monoclinic, P21/c): electronic permittivity 6.1.", "Measured on Se (amorphous): electronic permittivity 6.6 (298 K).", "Measured on Se (amorphous, glassy): refractive index 2.93 (at 589.3 nm).", "Measured on Se (P3121): refractive index 2.79 (single crystal, at 1060 nm, in the basal plane, 293 K).", "Measured on Se (phase not stated): refractive index 3.46 (along c, n_infinity, electronic long-wavelength limit).", "Measured on Se (amorphous, vitreous): refractive index 2.4969 (at 1152 nm).", "Measured on Se (P3121): refractive index 3 (at 589 nm, in the basal plane, 298 K).", "Measured on Se (trigonal, P3121): refractive index 3.608 (single crystal, at 1060 nm, along c, 296 K).", "Measured on Se (amorphous, glassy): refractive index 2.78 (at 589.3 nm).", "Measured on Se (P3121): refractive index 3.608 (single crystal, at 1060 nm, along c, 298 K).", "Measured on Se (trigonal, P3121): size of the birefringence 1.04."], "structure": {"cell": {"a": 5.476, "b": 8.502, "c": 5.019}, "sites": [["Se", "8c", 0.1933, 0.1049, 0.1689]], "relaxed_in": "r²SCAN+rVV10", "starting_structure": "a calculated one from the Alexandria database"}, "ground_state": {"method": "r²SCAN+rVV10", "program": "dft", "energy_above_hull_meV_per_atom": 39, "magnetic_order": "none"}, "notes_on_the_results": {"notes": ["Every transition is moved up by 0.60 eV, which makes the least direct gap 2.27 eV, as in HSE06. The band gap in HSE06 is 2.09 eV, and without phonons nothing is absorbed between the two.", "The transition across r²SCAN+rVV10's least direct gap, at a point near k = (0.44, 0.01, 0.12), is weak: its Kane energy 2|p|²/m is 0.90 eV, as a mean over polarisations (1.4 along a, 0.28 along b and 1.0 along c). The first transition at that point whose mean Kane energy is 1 eV or more lies 0.44 eV higher. But absorption is strong just above that gap, so the transition across the least direct gap doesn't describe the edge.", "The polarisations' onsets lie close together: their spread, from where one reaches 1 per μm to where all do, is 0.01 eV.", "Up to 9 eV, the mean ε₂, smoothed by 0.1 eV, has peaks of 11 at 3.1 eV, 13 at 4.1 eV and 4.9 at 6.0 eV.", "The mean index rises by 0.7837 from 656 to 486 nm, for an Abbe number of 3.1, which doesn't count, since the crystal absorbs at or near those wavelengths.", "Sunlight (AM1.5G) offers 12.7 mA/cm² above the band gap of 2.09 eV, of which a film 500 nm thick on a mirror, with no reflection at its front, absorbs 9.4 by direct transitions. With only the radiative loss of a perfect absorber with that gap, a film's efficiency would be 15.5%.", "Spin–orbit coupling, which is left out, narrows the band gap by 0.10 eV, and may move the onsets by as much.", "The remaining notes are on the crystal's structure and ground state.", "The crystal's relaxation began in space group P1 with 4 atoms in the primitive cell, and ended within 0.03 Å of the higher symmetry of space group C222_1.", "Another structure of this formula, a measured one (COD 9008579) in space group P3_221, lies 39 meV per atom below the crystal."]}, "run_times": {"this_property": ["HSE06 single point with band energies (4 atoms, 160 k-points, bands at 13 k-points): 21 s on 16 vCPUs (AMD EPYC).", "r²SCAN+rVV10 single point with independent-particle optics, 2 runs (4 atoms, 150 k-points): 17 s (1 k-point for the optics, 9 empty bands) and 4.3 min (22 empty bands, k·p interpolation between the k-points) on 4 vCPUs (AMD EPYC).", "Together these used 24 vCPU-minutes."]}}